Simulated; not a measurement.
{"material": "TiSi₂ on CdZnTe₂(001)", "family": "semiconductors under one contact", "design": {"semiconductor": "CdZnTe2", "face": "(001)", "contact": "TiSi2"}, "name": "TiSi₂ on CdZnTe₂(001)", "semiconductor": "CdZnTe2", "semiconductor_face": "(001)", "contact": "TiSi2", "contact_structure": "C54", "contact_space_group": "Fddd", "spin": "none, so any magnetic order is left out", "terminating_element": null, "segregated_element": null, "method": "Periodic cells of alternating semiconductor and contact, each with two interfaces and its own orientation of the contact, which takes the strain. The learned potential PET-MAD chose each cell's endings and arrangement. Our DFT code then relaxed all but the semiconductor's middle in r²SCAN (PAW, 480 eV). A barrier joins r²SCAN's Fermi level to the bulk's HSE06 band edges through the electrostatic potential in that middle, with spin–orbit coupling in the valence edge. It and the interface energy are means of the cell's two interfaces. The interface energy is against the bulk semiconductor and the strained contact, whose strain energy is the learned potential's, at the chemical potentials given, which are in the middle of any range that is left free, and against the pure element for any added atoms. That with no reservoir has each cell at the potentials that favour it least, of those that the two crystals allow with the difference between the two mixed elements held as given. A relaxation has settled once its forces are under 0.12 eV/Å and the next step promises under 0.03 eV, or once they are under 0.35 eV/Å and two steps have gained under 0.03 eV.", "check_against_measurements": {"summary": "The calculated electron barriers were compared with 84 published values, for cleanly laid metals and a few silicides on 16 semiconductors, and their difference between two semiconductors under one contact was 0.42 eV off (root mean square), or 0.38 eV without two partly finished cases. Diamond, SiC, GaN and ZnO were then set aside, as their barriers had been 0.6 to 1.2 eV off in separate checks of changing the contact, and on the other eleven it was 0.30 eV off, against 0.58 eV for predicting none, with barriers that were 0.16 eV too low on average, and nearly 0.4 eV on ZnS, ZnTe and CdTe. The difference between two contacts on one III–V crystal was worse than predicting none, and so was that between two nitrides or other such compounds on Si or Ge. On Ge, counting a later comparison, six of the seven contacts that were calculated under 0.35 eV measure 0.49 to 0.60. The ordered alloys, InAs, GaSb, AlSb, AlP, BP, BAs, BeTe, CdSe, the polar faces of CdS, compound contacts on any of these but Si and Ge, hole barriers, interface energies and the effect of changing the face are unchecked.", "properties": {"electron barrier": {"bar": "missed, with an error in a change of 0.42 eV, against a bar of 0.40 and 1.50 for predicting no change, once two partly finished cases are counted", "least_change_taken_as_resolved": "0.45 eV"}}, "failed": {"a barrier's change between two contacts on one III–V crystal": "an error in a change of 0.22 eV, against a bar of 0.40 and 0.17 for predicting no change", "a barrier's change between two nitrides or other such compounds on Si or Ge": "an error in a change of 0.36 eV, against a bar of 0.40 and 0.26 for predicting no change"}}, "notes": ["every interface is clean and at 0 K; the search lets the outer 3 to 4 Å of each crystal mix, which for a reactive metal can take up most or all of the contact, as that may be only 11 Å thick", "the search is short and can miss the lowest arrangement, and the barriers have no image lowering or band bending", "the k-mesh is shifted to leave out the zone's centre, so states at a band's very edge aren't sampled; a negative barrier means that the Fermi level lies in the band, and its size is rough", "VASP supplied the band edges' small steps from the k-mesh to the true extrema, and the spin–orbit shift", "the two mixed elements' chemical potentials differ as the energies of formation of CdTe and ZnTe do, or as nearly as the contact allows", "CdZnTe₂ is an ordered crystal, which stands for the alloy with equal parts", "a parent compound's calculated gap is 0.2 to 0.4 eV too narrow, so this crystal's is probably narrower than the real alloy's"], "caution": "Some of these results are doubtful; see the notes after them.", "electron_barrier_eV": 0.71, "hole_barrier_eV": 0.77, "hse06_band_gap_eV": 1.48, "interface_energy_J_per_m2": 1.18, "interface_energy_with_no_reservoir_J_per_m2": 1.83, "values_are": "means over the cells", "cells_without_a_result": 0, "barrier_standard_error_eV": 0.14, "barrier_standard_error_is": "from the difference between a cell's two interfaces", "chemical_potentials_against_the_elements_eV": {"Cd": -0.56, "Zn": -0.56, "Te": -0.56, "Ti": -0.79, "Si": -0.4}, "cells": [{"contact_face": "(110)", "contact_strains_percent": [4.9, -6.1], "area_angstrom2": 79.8, "formula": "Cd16Si48Te36Ti28Zn15", "electron_barrier_eV": 0.76, "hole_barrier_eV": 0.72, "interface_energy_J_per_m2": 1.18, "rough_electron_barriers_at_the_semiconductors_upper_and_lower_faces_from_the_field_in_its_middle_eV": [1.14, 0.37], "k_mesh": [4, 4, 1], "largest_force_eV_per_angstrom": 0.073, "relaxation_settled": true, "thickest_mixed_layer_angstrom": 0.0, "contact_atoms": 76, "contact_atoms_over_3.6_angstrom_from_the_semiconductors": 59, "structure_from_the_learned_potential": {"lattice_angstrom": [[8.936, 0.0, 0.0], [0.0, 8.936, 0.0], [0.237, -2.855, 41.502]], "species": ["Si", "Si", "Si", "Si", "Ti", "Ti", "Ti", "Ti", "Si", "Si", "Si", "Si", "Si", "Si", "Si", "Si", "Ti", "Ti", "Ti", "Ti", "Te", "Te", "Te", "Te", "Cd", "Cd", "Cd", "Cd", "Te", "Te", "Te", "Te", "Zn", "Zn", "Zn", "Zn", "Te", "Te", "Te", "Te", "Cd", "Cd", "Cd", "Cd", "Te", "Te", "Te", "Te", "Zn", "Zn", "Zn", "Zn", "Te", "Te", "Te", "Te", "Cd", "Cd", "Cd", "Cd", "Te", "Te", "Te", "Te", "Zn", "Zn", "Zn", "Zn", "Te", "Te", "Te", "Te", "Cd", "Cd", "Cd", "Cd", "Te", "Te", "Te", "Te", "Zn", "Zn", "Zn", "Te", "Te", "Te", "Te", "Ti", "Ti", "Ti", "Ti", "Si", "Si", "Si", "Si", "Si", "Si", "Si", "Si", "Ti", "Ti", "Ti", "Ti", "Si", "Si", "Si", "Si", "Si", "Si", "Si", "Si", "Ti", "Ti", "Ti", "Ti", "Si", "Si", "Si", "Si", "Si", "Si", "Si", "Si", "Ti", "Ti", "Ti", "Ti", "Si", "Si", "Si", "Si", "Si", "Si", "Si", "Si", "Ti", "Ti", "Ti", "Ti", "Si", "Si", "Si", "Si"], "cartesian_positions_angstrom": [[2.049, 6.958, -17.361], [2.049, 2.49, -17.36], [8.663, 0.253, -17.34], [8.663, 4.721, -17.34], [4.325, 8.134, -16.73], [4.326, 3.666, -16.73], [6.395, 5.915, -16.721], [6.395, 1.447, -16.72], [1.988, 0.284, -16.108], [1.988, 4.752, -16.107], [8.751, 6.99, -16.002], [8.75, 2.523, -16.001], [4.089, 5.91, -15.506], [4.089, 1.443, -15.505], [6.642, 8.172, -15.499], [6.642, 3.705, -15.498], [1.983, 6.983, -14.664], [1.983, 2.515, -14.663], [8.814, 0.293, -14.64], [8.814, 4.761, -14.64], [6.603, 8.824, -12.838], [6.606, 4.356, -12.837], [1.961, 4.663, -12.721], [1.958, 0.196, -12.72], [6.792, 6.638, -11.136], [6.793, 2.168, -11.136], [2.242, 2.447, -10.854], [2.241, 6.914, -10.853], [4.553, 2.236, -9.339], [4.552, 6.704, -9.338], [8.898, 6.695, -9.267], [8.899, 2.227, -9.267], [-0.003, -0.008, -7.802], [-0.003, 4.46, -7.801], [4.474, 0.0, -7.837], [4.474, 4.468, -7.837], [6.702, 8.936, -6.376], [6.702, 4.468, -6.376], [2.234, 0.0, -6.376], [2.234, 4.468, -6.376], [6.702, 6.702, -4.653], [6.702, 2.234, -4.653], [2.234, 6.702, -4.653], [2.234, 2.234, -4.653], [8.936, 6.702, -2.929], [0.0, 2.234, -2.929], [4.468, 6.702, -2.929], [4.468, 2.234, -2.929], [0.0, 0.0, -1.464], [0.0, 4.468, -1.464], [4.468, 0.0, -1.464], [4.468, 4.468, -1.464], [6.702, 8.936, 0.0], [6.702, 4.468, 0.0], [2.234, 0.0, 0.0], [2.234, 4.468, 0.0], [6.702, 6.702, 1.724], [6.702, 2.234, 1.724], [2.234, 6.702, 1.724], [2.234, 2.234, 1.724], [8.936, 6.702, 3.447], [0.0, 2.234, 3.447], [4.468, 6.702, 3.447], [4.468, 2.234, 3.447], [0.0, 0.0, 4.912], [0.0, 4.468, 4.912], [4.468, 0.0, 4.912], [4.468, 4.468, 4.912], [6.702, 8.936, 6.376], [6.702, 4.468, 6.376], [2.234, 0.0, 6.376], [2.234, 4.468, 6.376], [6.608, 6.704, 8.099], [6.595, 2.226, 8.104], [2.345, 6.703, 8.119], [2.337, 2.234, 8.118], [8.921, 2.338, 9.739], [8.928, 6.782, 9.744], [4.495, 6.456, 9.925], [4.481, 2.371, 9.941], [4.384, 8.878, 10.599], [8.914, 0.12, 11.148], [-0.01, 4.584, 11.212], [2.247, 8.75, 12.576], [2.228, 4.267, 12.623], [6.787, 8.84, 12.754], [6.785, 4.379, 12.8], [0.094, 4.175, 14.443], [0.094, 8.637, 14.445], [2.211, 6.467, 14.454], [2.207, 1.994, 14.457], [6.866, 0.842, 15.216], [6.866, 5.325, 15.222], [4.324, 7.531, 15.284], [4.315, 3.065, 15.288], [0.04, 1.957, 15.813], [0.039, 6.427, 15.817], [2.218, 8.689, 15.917], [2.221, 4.226, 15.917], [6.629, 3.082, 16.514], [4.568, 0.838, 16.518], [4.567, 5.306, 16.522], [6.629, 7.551, 16.524], [8.894, 8.713, 17.153], [8.893, 4.246, 17.154], [2.291, 2.018, 17.158], [2.291, 6.485, 17.159], [6.711, 5.279, 17.974], [6.711, 0.812, 17.973], [4.454, 3.039, 17.958], [4.452, 7.507, 17.959], [0.054, 6.427, 18.575], [0.054, 1.96, 18.575], [2.167, 8.665, 18.592], [2.167, 4.196, 18.595], [4.443, 0.869, 19.215], [4.443, 5.336, 19.216], [6.724, 3.108, 19.219], [6.724, 7.576, 19.219], [2.243, 6.383, 20.017], [2.243, 1.915, 20.017], [8.909, 4.142, 20.018], [8.909, 8.61, 20.018], [4.511, 7.526, 20.65], [4.511, 3.058, 20.65], [6.648, 0.829, 20.651], [6.648, 5.296, 20.652], [8.917, 1.967, 21.285], [8.917, 6.435, 21.285], [2.244, 4.205, 21.287], [2.244, 8.673, 21.286], [6.722, 7.488, 22.08], [6.722, 3.019, 22.079], [4.439, 5.244, 22.085], [4.439, 0.777, 22.085], [0.055, 8.619, 22.73], [0.054, 4.151, 22.73], [2.168, 1.922, 22.715], [2.168, 6.39, 22.715], [4.456, 3.078, 23.339], [4.456, 7.545, 23.339], [6.714, 5.324, 23.322], [6.715, 0.856, 23.323]]}, "structure_relaxed_in_r2scan": {"lattice_angstrom": [[8.936, 0.0, 0.0], [0.0, 8.936, 0.0], [0.235, -2.864, 41.559]], "species": ["Si", "Si", "Si", "Si", "Ti", "Ti", "Ti", "Ti", "Si", "Si", "Si", "Si", "Si", "Si", "Si", "Si", "Ti", "Ti", "Ti", "Ti", "Te", "Te", "Te", "Te", "Cd", "Cd", "Cd", "Cd", "Te", "Te", "Te", "Te", "Zn", "Zn", "Zn", "Zn", "Te", "Te", "Te", "Te", "Cd", "Cd", "Cd", "Cd", "Te", "Te", "Te", "Te", "Zn", "Zn", "Zn", "Zn", "Te", "Te", "Te", "Te", "Cd", "Cd", "Cd", "Cd", "Te", "Te", "Te", "Te", "Zn", "Zn", "Zn", "Zn", "Te", "Te", "Te", "Te", "Cd", "Cd", "Cd", "Cd", "Te", "Te", "Te", "Te", "Zn", "Zn", "Zn", "Te", "Te", "Te", "Te", "Ti", "Ti", "Ti", "Ti", "Si", "Si", "Si", "Si", "Si", "Si", "Si", "Si", "Ti", "Ti", "Ti", "Ti", "Si", "Si", "Si", "Si", "Si", "Si", "Si", "Si", "Ti", "Ti", "Ti", "Ti", "Si", "Si", "Si", "Si", "Si", "Si", "Si", "Si", "Ti", "Ti", "Ti", "Ti", "Si", "Si", "Si", "Si", "Si", "Si", "Si", "Si", "Ti", "Ti", "Ti", "Ti", "Si", "Si", "Si", "Si"], "cartesian_positions_angstrom": [[2.019, 6.956, -17.371], [2.018, 2.488, -17.371], [8.696, 0.264, -17.356], [8.696, 4.731, -17.358], [4.334, 8.135, -16.746], [4.335, 3.667, -16.746], [6.41, 5.938, -16.76], [6.41, 1.47, -16.76], [2.0, 0.286, -16.118], [1.999, 4.753, -16.119], [8.724, 7.004, -16.02], [8.724, 2.537, -16.021], [4.093, 5.893, -15.534], [4.094, 1.426, -15.533], [6.63, 8.213, -15.473], [6.629, 3.745, -15.472], [1.973, 7.009, -14.695], [1.973, 2.541, -14.695], [8.824, 0.319, -14.68], [8.824, 4.786, -14.68], [6.632, 8.769, -12.822], [6.634, 4.301, -12.821], [1.991, 4.688, -12.724], [1.989, 0.22, -12.722], [6.791, 6.595, -11.125], [6.792, 2.126, -11.125], [2.224, 2.461, -10.875], [2.224, 6.928, -10.875], [4.541, 2.228, -9.344], [4.54, 6.696, -9.344], [8.898, 6.687, -9.26], [8.898, 2.219, -9.26], [-0.004, -0.014, -7.808], [-0.004, 4.453, -7.808], [4.469, -0.006, -7.851], [4.469, 4.462, -7.851], [6.702, 8.936, -6.376], [6.702, 4.468, -6.376], [2.234, 0.0, -6.376], [2.234, 4.468, -6.376], [6.702, 6.702, -4.653], [6.702, 2.234, -4.653], [2.234, 6.702, -4.653], [2.234, 2.234, -4.653], [8.936, 6.702, -2.929], [0.0, 2.234, -2.929], [4.468, 6.702, -2.929], [4.468, 2.234, -2.929], [0.0, 0.0, -1.464], [0.0, 4.468, -1.464], [4.468, 0.0, -1.464], [4.468, 4.468, -1.464], [6.702, 8.936, 0.0], [6.702, 4.468, 0.0], [2.234, 0.0, 0.0], [2.234, 4.468, 0.0], [6.702, 6.702, 1.724], [6.702, 2.234, 1.724], [2.234, 6.702, 1.724], [2.234, 2.234, 1.724], [8.936, 6.702, 3.447], [0.0, 2.234, 3.447], [4.468, 6.702, 3.447], [4.468, 2.234, 3.447], [0.0, 0.0, 4.912], [0.0, 4.468, 4.912], [4.468, 0.0, 4.912], [4.468, 4.468, 4.912], [6.702, 8.936, 6.376], [6.702, 4.468, 6.376], [2.234, 0.0, 6.376], [2.234, 4.468, 6.376], [6.604, 6.704, 8.102], [6.596, 2.224, 8.105], [2.344, 6.703, 8.12], [2.338, 2.235, 8.115], [8.927, 2.323, 9.744], [8.928, 6.756, 9.753], [4.49, 6.46, 9.916], [4.476, 2.394, 9.925], [4.37, 8.894, 10.574], [8.918, 0.102, 11.161], [-0.002, 4.562, 11.242], [2.263, 8.751, 12.576], [2.251, 4.273, 12.65], [6.78, 8.812, 12.724], [6.778, 4.318, 12.806], [0.093, 4.14, 14.419], [0.082, 8.613, 14.441], [2.196, 6.496, 14.446], [2.198, 1.991, 14.448], [6.841, 0.826, 15.17], [6.849, 5.333, 15.19], [4.333, 7.566, 15.28], [4.314, 3.094, 15.282], [0.024, 1.941, 15.789], [0.028, 6.418, 15.792], [2.212, 8.697, 15.933], [2.218, 4.233, 15.92], [6.651, 3.073, 16.504], [4.569, 0.851, 16.498], [4.569, 5.318, 16.496], [6.652, 7.547, 16.527], [8.922, 8.705, 17.152], [8.915, 4.235, 17.16], [2.258, 2.026, 17.142], [2.259, 6.497, 17.142], [6.708, 5.274, 17.968], [6.707, 0.809, 17.967], [4.451, 3.048, 17.935], [4.447, 7.516, 17.936], [0.043, 6.423, 18.574], [0.044, 1.957, 18.572], [2.182, 8.658, 18.594], [2.182, 4.192, 18.594], [4.464, 0.877, 19.219], [4.463, 5.344, 19.221], [6.699, 3.114, 19.223], [6.701, 7.581, 19.225], [2.237, 6.376, 20.014], [2.238, 1.907, 20.013], [8.916, 4.143, 20.015], [8.918, 8.61, 20.017], [4.509, 7.529, 20.657], [4.509, 3.062, 20.656], [6.647, 0.832, 20.658], [6.646, 5.299, 20.658], [8.929, 1.974, 21.298], [8.928, 6.441, 21.298], [2.238, 4.216, 21.3], [2.239, 8.683, 21.302], [6.699, 7.488, 22.095], [6.699, 3.02, 22.095], [4.458, 5.245, 22.097], [4.459, 0.778, 22.097], [0.05, 8.624, 22.743], [0.049, 4.157, 22.743], [2.178, 1.93, 22.733], [2.178, 6.396, 22.733], [4.448, 3.075, 23.377], [4.448, 7.542, 23.377], [6.725, 5.334, 23.356], [6.725, 0.866, 23.356]]}}, {"contact_face": "(010)", "contact_strains_percent": [4.9, -6.5], "area_angstrom2": 79.8, "formula": "Cd16Si56Te37Ti33Zn16", "electron_barrier_eV": 0.59, "hole_barrier_eV": 0.88, "interface_energy_J_per_m2": 1.24, "rough_electron_barriers_at_the_semiconductors_upper_and_lower_faces_from_the_field_in_its_middle_eV": [0.67, 0.51], "k_mesh": [4, 4, 1], "largest_force_eV_per_angstrom": 0.058, "relaxation_settled": true, "thickest_mixed_layer_angstrom": 0.2, "contact_atoms": 89, "contact_atoms_over_3.6_angstrom_from_the_semiconductors": 71, "structure_from_the_learned_potential": {"lattice_angstrom": [[8.936, 0.0, 0.0], [0.0, 8.936, 0.0], [-0.238, 2.039, 44.078]], "species": ["Si", "Si", "Si", "Si", "Ti", "Ti", "Ti", "Ti", "Si", "Si", "Si", "Si", "Si", "Si", "Si", "Si", "Ti", "Ti", "Ti", "Ti", "Te", "Te", "Te", "Te", "Cd", "Cd", "Cd", "Cd", "Te", "Te", "Te", "Te", "Zn", "Zn", "Zn", "Zn", "Te", "Te", "Te", "Te", "Cd", "Cd", "Cd", "Cd", "Te", "Te", "Te", "Te", "Zn", "Zn", "Zn", "Zn", "Te", "Te", "Te", "Te", "Cd", "Cd", "Cd", "Cd", "Te", "Te", "Te", "Te", "Zn", "Zn", "Zn", "Zn", "Te", "Te", "Te", "Te", "Cd", "Cd", "Cd", "Cd", "Te", "Te", "Te", "Te", "Zn", "Zn", "Zn", "Zn", "Te", "Te", "Te", "Te", "Ti", "Te", "Ti", "Ti", "Si", "Ti", "Ti", "Si", "Si", "Si", "Si", "Si", "Si", "Si", "Ti", "Ti", "Ti", "Ti", "Si", "Si", "Si", "Si", "Si", "Si", "Si", "Si", "Ti", "Ti", "Ti", "Ti", "Si", "Si", "Si", "Si", "Si", "Si", "Si", "Si", "Ti", "Ti", "Ti", "Ti", "Si", "Si", "Si", "Si", "Si", "Si", "Si", "Si", "Ti", "Ti", "Ti", "Ti", "Si", "Si", "Si", "Si", "Si", "Si", "Si", "Si", "Ti", "Ti", "Ti", "Ti", "Si", "Si", "Si", "Si"], "cartesian_positions_angstrom": [[4.438, 1.099, -17.37], [4.438, 5.568, -17.372], [8.904, 7.836, -17.368], [8.904, 3.369, -17.368], [6.671, 8.936, -16.629], [6.67, 4.469, -16.626], [2.205, 6.703, -16.643], [2.205, 2.236, -16.642], [8.894, 1.178, -15.866], [8.894, 5.646, -15.866], [4.452, 3.289, -15.862], [4.452, 7.757, -15.866], [2.208, 4.47, -15.495], [2.208, 8.938, -15.496], [6.674, 2.234, -15.373], [6.674, 6.703, -15.374], [8.851, 3.468, -14.555], [4.504, 5.467, -14.553], [8.851, 7.936, -14.556], [4.504, 0.997, -14.552], [6.689, 4.478, -12.822], [6.689, 8.946, -12.822], [2.218, 4.464, -12.758], [2.218, 8.931, -12.758], [6.706, 6.711, -11.064], [6.706, 2.244, -11.065], [2.239, 6.698, -10.977], [2.239, 2.23, -10.977], [8.921, 6.728, -9.302], [4.489, 6.677, -9.301], [4.489, 2.21, -9.301], [8.92, 2.26, -9.303], [0.002, 0.023, -7.828], [0.002, 4.49, -7.828], [4.468, -0.022, -7.828], [4.468, 4.446, -7.828], [6.702, 8.936, -6.376], [6.702, 4.468, -6.376], [2.234, 0.0, -6.376], [2.234, 4.468, -6.376], [6.702, 6.702, -4.653], [6.702, 2.234, -4.653], [2.234, 6.702, -4.653], [2.234, 2.234, -4.653], [8.936, 6.702, -2.929], [0.0, 2.234, -2.929], [4.468, 6.702, -2.929], [4.468, 2.234, -2.929], [0.0, 0.0, -1.464], [0.0, 4.468, -1.464], [4.468, 0.0, -1.464], [4.468, 4.468, -1.464], [6.702, 8.936, 0.0], [6.702, 4.468, 0.0], [2.234, 0.0, 0.0], [2.234, 4.468, 0.0], [6.702, 6.702, 1.724], [6.702, 2.234, 1.724], [2.234, 6.702, 1.724], [2.234, 2.234, 1.724], [8.936, 6.702, 3.447], [0.0, 2.234, 3.447], [4.468, 6.702, 3.447], [4.468, 2.234, 3.447], [0.0, 0.0, 4.912], [0.0, 4.468, 4.912], [4.468, 0.0, 4.912], [4.468, 4.468, 4.912], [6.702, 8.936, 6.376], [6.702, 4.468, 6.376], [2.234, 0.0, 6.376], [2.234, 4.468, 6.376], [6.722, 6.708, 8.13], [6.745, 2.227, 8.108], [2.231, 6.704, 8.104], [2.191, 2.233, 8.037], [4.417, 2.184, 9.718], [0.055, 2.225, 9.838], [4.456, 6.731, 9.854], [0.029, 6.7, 9.896], [4.411, 4.399, 11.144], [0.106, 0.009, 11.353], [0.153, 4.45, 11.344], [4.265, 0.058, 11.311], [6.655, 4.259, 12.553], [6.624, 0.312, 12.571], [2.397, 4.337, 12.848], [2.22, 8.882, 13.032], [7.792, 2.323, 14.208], [8.456, 6.755, 14.439], [2.124, 6.362, 14.976], [1.947, 2.136, 14.992], [0.307, 4.205, 15.09], [6.578, 8.637, 15.217], [6.698, 4.597, 15.307], [4.226, 7.61, 15.797], [4.24, 3.206, 15.853], [8.791, 0.881, 15.979], [6.409, 2.091, 16.342], [2.013, 8.719, 16.405], [2.019, 4.243, 16.644], [6.263, 6.604, 16.827], [8.644, 7.556, 17.143], [4.221, 0.917, 17.132], [4.176, 5.38, 17.21], [8.642, 3.143, 17.286], [1.954, 6.503, 17.888], [1.968, 2.0, 17.926], [6.435, 4.302, 17.991], [6.46, 8.777, 17.991], [8.644, 5.391, 18.608], [4.207, 7.63, 18.454], [8.678, 0.886, 18.49], [4.198, 3.137, 18.438], [6.42, 6.519, 19.354], [1.973, 8.726, 19.229], [6.446, 2.048, 19.236], [1.957, 4.258, 19.261], [8.675, 7.629, 20.013], [4.202, 0.923, 19.967], [8.673, 3.147, 20.03], [4.184, 5.377, 19.989], [1.968, 6.505, 20.551], [6.439, 8.764, 20.582], [1.976, 2.021, 20.563], [6.434, 4.258, 20.598], [4.208, 7.621, 21.294], [8.677, 0.921, 21.316], [4.198, 3.148, 21.304], [8.674, 5.391, 21.323], [1.975, 8.735, 22.044], [6.435, 2.041, 22.061], [1.968, 4.27, 22.05], [6.434, 6.506, 22.074], [8.669, 7.627, 22.623], [4.205, 0.917, 22.603], [8.668, 3.154, 22.622], [4.198, 5.384, 22.616], [6.436, 8.743, 23.364], [1.973, 2.035, 23.353], [6.433, 4.273, 23.37], [1.968, 6.505, 23.354], [8.67, 0.926, 24.095], [4.204, 3.152, 24.091], [8.667, 5.393, 24.095], [4.206, 7.618, 24.089], [1.972, 8.738, 24.663], [6.437, 2.038, 24.674], [1.968, 4.27, 24.666], [6.437, 6.508, 24.679], [4.205, 0.911, 25.414], [8.67, 3.166, 25.42], [4.204, 5.379, 25.419], [8.673, 7.635, 25.419], [1.968, 2.041, 26.095], [6.434, 4.274, 26.177], [1.968, 6.508, 26.095], [6.435, 8.742, 26.176]]}, "structure_relaxed_in_r2scan": {"lattice_angstrom": [[8.936, 0.0, 0.0], [0.0, 8.936, 0.0], [-0.236, 2.038, 44.201]], "species": ["Si", "Si", "Si", "Si", "Ti", "Ti", "Ti", "Ti", "Si", "Si", "Si", "Si", "Si", "Si", "Si", "Si", "Ti", "Ti", "Ti", "Ti", "Te", "Te", "Te", "Te", "Cd", "Cd", "Cd", "Cd", "Te", "Te", "Te", "Te", "Zn", "Zn", "Zn", "Zn", "Te", "Te", "Te", "Te", "Cd", "Cd", "Cd", "Cd", "Te", "Te", "Te", "Te", "Zn", "Zn", "Zn", "Zn", "Te", "Te", "Te", "Te", "Cd", "Cd", "Cd", "Cd", "Te", "Te", "Te", "Te", "Zn", "Zn", "Zn", "Zn", "Te", "Te", "Te", "Te", "Cd", "Cd", "Cd", "Cd", "Te", "Te", "Te", "Te", "Zn", "Zn", "Zn", "Zn", "Te", "Te", "Te", "Te", "Ti", "Te", "Ti", "Ti", "Si", "Ti", "Ti", "Si", "Si", "Si", "Si", "Si", "Si", "Si", "Ti", "Ti", "Ti", "Ti", "Si", "Si", "Si", "Si", "Si", "Si", "Si", "Si", "Ti", "Ti", "Ti", "Ti", "Si", "Si", "Si", "Si", "Si", "Si", "Si", "Si", "Ti", "Ti", "Ti", "Ti", "Si", "Si", "Si", "Si", "Si", "Si", "Si", "Si", "Ti", "Ti", "Ti", "Ti", "Si", "Si", "Si", "Si", "Si", "Si", "Si", "Si", "Ti", "Ti", "Ti", "Ti", "Si", "Si", "Si", "Si"], "cartesian_positions_angstrom": [[4.456, 1.1, -17.413], [4.457, 5.572, -17.415], [8.896, 7.83, -17.409], [8.896, 3.364, -17.41], [6.677, 8.936, -16.647], [6.673, 4.467, -16.648], [2.208, 6.7, -16.666], [2.208, 2.232, -16.67], [8.886, 1.192, -15.914], [8.88, 5.659, -15.912], [4.472, 3.268, -15.907], [4.473, 7.736, -15.908], [2.21, 4.466, -15.5], [2.213, 8.933, -15.498], [6.677, 2.237, -15.377], [6.679, 6.702, -15.376], [8.866, 3.468, -14.584], [4.495, 5.461, -14.583], [8.866, 7.935, -14.585], [4.497, 0.991, -14.584], [6.686, 4.477, -12.83], [6.69, 8.945, -12.834], [2.218, 4.466, -12.735], [2.219, 8.935, -12.736], [6.702, 6.71, -11.083], [6.7, 2.243, -11.082], [2.233, 6.701, -10.963], [2.233, 2.234, -10.962], [8.908, 6.72, -9.302], [4.495, 6.686, -9.304], [4.494, 2.217, -9.302], [8.906, 2.252, -9.303], [-0.001, 0.014, -7.837], [-0.001, 4.482, -7.838], [4.468, -0.013, -7.837], [4.468, 4.456, -7.838], [6.702, 8.936, -6.376], [6.702, 4.468, -6.376], [2.234, 0.0, -6.376], [2.234, 4.468, -6.376], [6.702, 6.702, -4.653], [6.702, 2.234, -4.653], [2.234, 6.702, -4.653], [2.234, 2.234, -4.653], [8.936, 6.702, -2.929], [0.0, 2.234, -2.929], [4.468, 6.702, -2.929], [4.468, 2.234, -2.929], [0.0, 0.0, -1.464], [0.0, 4.468, -1.464], [4.468, 0.0, -1.464], [4.468, 4.468, -1.464], [6.702, 8.936, 0.0], [6.702, 4.468, 0.0], [2.234, 0.0, 0.0], [2.234, 4.468, 0.0], [6.702, 6.702, 1.724], [6.702, 2.234, 1.724], [2.234, 6.702, 1.724], [2.234, 2.234, 1.724], [8.936, 6.702, 3.447], [0.0, 2.234, 3.447], [4.468, 6.702, 3.447], [4.468, 2.234, 3.447], [0.0, 0.0, 4.912], [0.0, 4.468, 4.912], [4.468, 0.0, 4.912], [4.468, 4.468, 4.912], [6.702, 8.936, 6.376], [6.702, 4.468, 6.376], [2.234, 0.0, 6.376], [2.234, 4.468, 6.376], [6.714, 6.709, 8.132], [6.737, 2.226, 8.104], [2.246, 6.705, 8.108], [2.197, 2.234, 8.031], [4.416, 2.201, 9.709], [0.055, 2.226, 9.802], [4.46, 6.75, 9.857], [0.035, 6.707, 9.865], [4.413, 4.418, 11.14], [0.13, 0.016, 11.329], [0.164, 4.452, 11.298], [4.268, 0.085, 11.316], [6.681, 4.26, 12.523], [6.647, 0.32, 12.542], [2.38, 4.323, 12.825], [2.213, 8.888, 13.023], [7.761, 2.321, 14.217], [8.43, 6.758, 14.43], [2.099, 6.317, 14.98], [1.951, 2.136, 14.934], [0.319, 4.206, 15.052], [6.57, 8.681, 15.182], [6.679, 4.572, 15.273], [4.217, 7.611, 15.768], [4.237, 3.196, 15.817], [8.811, 0.886, 15.959], [6.414, 2.096, 16.336], [2.04, 8.733, 16.426], [1.988, 4.255, 16.65], [6.277, 6.588, 16.758], [8.679, 7.547, 17.105], [4.241, 0.923, 17.122], [4.168, 5.375, 17.187], [8.648, 3.154, 17.271], [1.953, 6.494, 17.908], [1.99, 1.998, 17.952], [6.464, 4.333, 17.968], [6.469, 8.762, 17.989], [8.641, 5.406, 18.66], [4.22, 7.623, 18.437], [8.677, 0.882, 18.512], [4.203, 3.147, 18.443], [6.415, 6.524, 19.357], [1.976, 8.727, 19.238], [6.453, 2.054, 19.222], [1.944, 4.256, 19.258], [8.676, 7.626, 20.059], [4.214, 0.924, 19.991], [8.666, 3.143, 20.044], [4.187, 5.372, 20.012], [1.97, 6.503, 20.572], [6.43, 8.772, 20.599], [1.973, 2.022, 20.585], [6.439, 4.261, 20.614], [4.21, 7.621, 21.328], [8.674, 0.923, 21.352], [4.205, 3.147, 21.349], [8.67, 5.389, 21.362], [1.976, 8.734, 22.072], [6.438, 2.041, 22.094], [1.967, 4.266, 22.077], [6.432, 6.509, 22.1], [8.675, 7.63, 22.666], [4.207, 0.913, 22.636], [8.668, 3.156, 22.665], [4.199, 5.385, 22.652], [6.436, 8.742, 23.401], [1.971, 2.034, 23.401], [6.427, 4.273, 23.406], [1.968, 6.501, 23.404], [8.671, 0.922, 24.145], [4.203, 3.148, 24.139], [8.664, 5.391, 24.143], [4.207, 7.618, 24.133], [1.971, 8.738, 24.72], [6.436, 2.037, 24.724], [1.969, 4.269, 24.722], [6.438, 6.509, 24.732], [4.207, 0.908, 25.479], [8.669, 3.163, 25.487], [4.205, 5.377, 25.485], [8.671, 7.632, 25.484], [1.972, 2.035, 26.193], [6.433, 4.272, 26.251], [1.969, 6.504, 26.196], [6.438, 8.741, 26.256]]}}, {"contact_face": "(101)", "contact_strains_percent": [6.5, -6.7], "area_angstrom2": 79.8, "formula": "Cd16Si49Te37Ti29Zn15", "electron_barrier_eV": 0.77, "hole_barrier_eV": 0.7, "interface_energy_J_per_m2": 1.11, "rough_electron_barriers_at_the_semiconductors_upper_and_lower_faces_from_the_field_in_its_middle_eV": [0.93, 0.61], "k_mesh": [4, 4, 1], "largest_force_eV_per_angstrom": 0.11, "relaxation_settled": true, "thickest_mixed_layer_angstrom": 0.0, "contact_atoms": 78, "contact_atoms_over_3.6_angstrom_from_the_semiconductors": 53, "structure_from_the_learned_potential": {"lattice_angstrom": [[-8.936, 0.0, 0.0], [-4.468, -8.936, 0.0], [-3.635, -3.059, 42.465]], "species": ["Si", "Si", "Si", "Si", "Ti", "Ti", "Ti", "Si", "Si", "Si", "Si", "Ti", "Si", "Si", "Si", "Ti", "Si", "Ti", "Si", "Ti", "Ti", "Ti", "Te", "Te", "Te", "Te", "Cd", "Cd", "Cd", "Cd", "Te", "Te", "Te", "Te", "Zn", "Zn", "Zn", "Zn", "Te", "Te", "Te", "Te", "Cd", "Cd", "Cd", "Cd", "Te", "Te", "Te", "Te", "Zn", "Zn", "Zn", "Zn", "Te", "Te", "Te", "Te", "Cd", "Cd", "Cd", "Cd", "Te", "Te", "Te", "Te", "Zn", "Zn", "Zn", "Zn", "Te", "Te", "Te", "Te", "Cd", "Cd", "Cd", "Cd", "Te", "Te", "Te", "Te", "Zn", "Zn", "Zn", "Te", "Te", "Te", "Te", "Te", "Ti", "Ti", "Si", "Ti", "Ti", "Si", "Si", "Si", "Ti", "Ti", "Si", "Si", "Ti", "Si", "Si", "Si", "Ti", "Si", "Si", "Si", "Si", "Si", "Ti", "Ti", "Si", "Si", "Si", "Si", "Ti", "Ti", "Si", "Si", "Si", "Si", "Ti", "Ti", "Si", "Si", "Si", "Si", "Ti", "Ti", "Si", "Si", "Si", "Si", "Ti", "Ti", "Si", "Si", "Si", "Si", "Ti", "Ti", "Si", "Si"], "cartesian_positions_angstrom": [[-5.332, -3.448, -17.161], [-0.683, -0.377, -17.139], [-11.943, -7.844, -17.067], [-7.451, -4.9, -17.072], [-9.761, -6.371, -17.04], [-5.833, -0.885, -17.09], [-3.026, -1.919, -17.031], [-5.873, -6.832, -17.005], [-8.066, -2.376, -17.001], [-10.235, -3.84, -16.965], [-8.042, -8.344, -16.949], [-3.545, -5.25, -16.956], [-1.127, -2.071, -15.216], [-8.042, -6.728, -15.066], [-4.139, -7.058, -15.055], [-7.875, -0.635, -15.067], [-6.266, -2.591, -15.037], [-5.797, -5.193, -15.015], [-3.943, -3.269, -14.971], [-6.222, -8.52, -14.944], [-8.528, -4.108, -14.854], [-4.488, -0.523, -14.635], [-10.909, -4.266, -13.132], [-10.992, -8.794, -12.784], [-6.903, -4.529, -12.532], [-2.667, -0.166, -12.477], [-11.202, -6.439, -11.208], [-6.551, -2.136, -11.064], [-2.067, -2.457, -10.969], [-6.865, -6.784, -10.894], [-4.475, -6.691, -9.391], [-8.803, -2.217, -9.287], [-4.369, -2.273, -9.291], [-9.112, -6.684, -9.246], [-8.928, -4.449, -7.817], [-4.476, -4.498, -7.84], [-4.474, -0.023, -7.831], [0.01, 0.029, -7.849], [-2.234, -4.468, -6.376], [-6.702, -4.468, -6.376], [-6.702, 0.0, -6.376], [-2.234, 0.0, -6.376], [-11.169, -6.702, -4.653], [-6.702, -6.702, -4.653], [-6.702, -2.234, -4.653], [-2.234, -2.234, -4.653], [-8.936, -6.702, -2.929], [-4.468, -6.702, -2.929], [-4.468, -2.234, -2.929], [-8.936, -2.234, -2.929], [-8.936, -4.468, -1.464], [-4.468, -4.468, -1.464], [-4.468, 0.0, -1.464], [0.0, 0.0, -1.464], [-2.234, -4.468, 0.0], [-6.702, -4.468, 0.0], [-6.702, 0.0, 0.0], [-2.234, 0.0, 0.0], [-11.169, -6.702, 1.724], [-6.702, -6.702, 1.724], [-6.702, -2.234, 1.724], [-2.234, -2.234, 1.724], [-8.936, -6.702, 3.447], [-4.468, -6.702, 3.447], [-4.468, -2.234, 3.447], [-8.936, -2.234, 3.447], [-8.936, -4.468, 4.912], [-4.468, -4.468, 4.912], [-4.468, 0.0, 4.912], [0.0, 0.0, 4.912], [-2.234, -4.468, 6.376], [-6.702, -4.468, 6.376], [-6.702, 0.0, 6.376], [-2.234, 0.0, 6.376], [-10.972, -6.693, 8.091], [-6.9, -6.713, 8.062], [-6.803, -2.249, 8.134], [-2.102, -2.223, 8.11], [-4.493, -6.558, 9.594], [-8.902, -6.575, 9.978], [-8.952, -2.368, 9.979], [-4.432, -2.34, 9.806], [-8.664, 0.058, 10.606], [-9.376, -8.944, 10.8], [-4.44, -4.561, 11.312], [-11.348, -8.682, 12.528], [-6.553, -4.823, 12.909], [-2.583, -4.627, 13.21], [-8.416, -8.831, 14.242], [-9.316, -2.403, 14.689], [-10.502, -6.85, 14.777], [-4.477, -5.475, 15.002], [-5.901, -3.416, 15.012], [-3.396, -2.434, 15.039], [-6.712, -1.031, 15.018], [-8.35, -5.539, 15.069], [-12.823, -7.952, 15.17], [-6.245, -7.286, 15.259], [-6.683, -5.311, 17.02], [-8.946, -0.844, 17.034], [-10.971, -8.403, 16.988], [-4.251, -3.954, 17.035], [-9.452, -4.183, 17.033], [-11.644, -5.873, 17.038], [-4.95, -1.451, 17.058], [-9.017, -6.787, 17.093], [-7.272, -8.72, 17.133], [-7.157, -2.719, 17.107], [-2.25, -2.282, 17.275], [-4.934, -7.19, 17.281], [-7.17, -7.082, 19.114], [-9.376, -2.614, 19.107], [-2.734, -4.141, 19.155], [-9.428, -8.594, 19.111], [-5.032, -5.639, 19.187], [-7.258, -1.181, 19.14], [-3.272, -1.556, 19.282], [-9.934, -5.994, 19.18], [-5.494, -3.079, 19.158], [-12.171, -7.537, 19.162], [-1.115, -0.076, 19.227], [-7.808, -4.537, 19.194], [-5.487, -1.437, 21.178], [-3.244, -5.897, 21.179], [-5.557, -7.37, 21.234], [-7.785, -2.903, 21.226], [-7.818, -8.895, 21.257], [-10.049, -4.429, 21.226], [-6.035, -4.786, 21.276], [-8.253, -0.31, 21.249], [-8.296, -6.326, 21.276], [-1.591, -1.849, 21.289], [-3.894, -3.351, 21.291], [-10.578, -7.821, 21.276], [-8.272, -4.702, 23.284], [-1.585, -0.195, 23.326], [-3.873, -1.709, 23.284], [-10.582, -6.187, 23.267], [-6.157, -3.25, 23.346], [-3.914, -7.718, 23.332], [-8.812, -8.073, 23.352], [-2.119, -3.607, 23.304], [-6.634, -0.669, 23.352], [-4.397, -5.148, 23.358], [-6.684, -6.594, 23.412], [-8.936, -2.131, 23.413]]}, "structure_relaxed_in_r2scan": {"lattice_angstrom": [[-8.936, 0.0, 0.0], [-4.468, -8.936, 0.0], [-3.611, -3.105, 42.454]], "species": ["Si", "Si", "Si", "Si", "Ti", "Ti", "Ti", "Si", "Si", "Si", "Si", "Ti", "Si", "Si", "Si", "Ti", "Si", "Ti", "Si", "Ti", "Ti", "Ti", "Te", "Te", "Te", "Te", "Cd", "Cd", "Cd", "Cd", "Te", "Te", "Te", "Te", "Zn", "Zn", "Zn", "Zn", "Te", "Te", "Te", "Te", "Cd", "Cd", "Cd", "Cd", "Te", "Te", "Te", "Te", "Zn", "Zn", "Zn", "Zn", "Te", "Te", "Te", "Te", "Cd", "Cd", "Cd", "Cd", "Te", "Te", "Te", "Te", "Zn", "Zn", "Zn", "Zn", "Te", "Te", "Te", "Te", "Cd", "Cd", "Cd", "Cd", "Te", "Te", "Te", "Te", "Zn", "Zn", "Zn", "Te", "Te", "Te", "Te", "Te", "Ti", "Ti", "Si", "Ti", "Ti", "Si", "Si", "Si", "Ti", "Ti", "Si", "Si", "Ti", "Si", "Si", "Si", "Ti", "Si", "Si", "Si", "Si", "Si", "Ti", "Ti", "Si", "Si", "Si", "Si", "Ti", "Ti", "Si", "Si", "Si", "Si", "Ti", "Ti", "Si", "Si", "Si", "Si", "Ti", "Ti", "Si", "Si", "Si", "Si", "Ti", "Ti", "Si", "Si", "Si", "Si", "Ti", "Ti", "Si", "Si"], "cartesian_positions_angstrom": [[-5.276, -3.435, -17.185], [-0.686, -0.366, -17.153], [-11.936, -7.843, -17.097], [-7.453, -4.891, -17.063], [-9.742, -6.377, -17.052], [-5.825, -0.892, -17.102], [-3.014, -1.895, -17.011], [-5.863, -6.807, -17.005], [-8.051, -2.351, -17.014], [-10.255, -3.866, -16.932], [-8.049, -8.339, -16.944], [-3.538, -5.269, -16.96], [-1.072, -2.076, -15.249], [-8.03, -6.722, -15.11], [-4.15, -7.046, -15.064], [-7.813, -0.601, -15.103], [-6.268, -2.59, -15.074], [-5.799, -5.181, -15.002], [-3.933, -3.267, -14.997], [-6.227, -8.536, -14.967], [-8.521, -4.105, -14.844], [-4.491, -0.504, -14.673], [-10.922, -4.28, -13.119], [-10.989, -8.846, -12.767], [-6.908, -4.54, -12.53], [-2.666, -0.148, -12.501], [-11.217, -6.474, -11.227], [-6.556, -2.167, -11.034], [-2.077, -2.455, -10.986], [-6.869, -6.793, -10.866], [-4.474, -6.693, -9.388], [-8.816, -2.214, -9.29], [-4.364, -2.274, -9.284], [-9.125, -6.679, -9.251], [-8.93, -4.446, -7.818], [-4.477, -4.5, -7.839], [-4.474, -0.019, -7.834], [0.007, 0.031, -7.85], [-2.234, -4.468, -6.376], [-6.702, -4.468, -6.376], [-6.702, 0.0, -6.376], [-2.234, 0.0, -6.376], [-11.169, -6.702, -4.653], [-6.702, -6.702, -4.653], [-6.702, -2.234, -4.653], [-2.234, -2.234, -4.653], [-8.936, -6.702, -2.929], [-4.468, -6.702, -2.929], [-4.468, -2.234, -2.929], [-8.936, -2.234, -2.929], [-8.936, -4.468, -1.464], [-4.468, -4.468, -1.464], [-4.468, 0.0, -1.464], [0.0, 0.0, -1.464], [-2.234, -4.468, 0.0], [-6.702, -4.468, 0.0], [-6.702, 0.0, 0.0], [-2.234, 0.0, 0.0], [-11.169, -6.702, 1.724], [-6.702, -6.702, 1.724], [-6.702, -2.234, 1.724], [-2.234, -2.234, 1.724], [-8.936, -6.702, 3.447], [-4.468, -6.702, 3.447], [-4.468, -2.234, 3.447], [-8.936, -2.234, 3.447], [-8.936, -4.468, 4.912], [-4.468, -4.468, 4.912], [-4.468, 0.0, 4.912], [0.0, 0.0, 4.912], [-2.234, -4.468, 6.376], [-6.702, -4.468, 6.376], [-6.702, 0.0, 6.376], [-2.234, 0.0, 6.376], [-10.991, -6.694, 8.101], [-6.908, -6.714, 8.07], [-6.804, -2.247, 8.141], [-2.103, -2.22, 8.109], [-4.505, -6.556, 9.602], [-8.915, -6.576, 9.981], [-8.957, -2.362, 9.967], [-4.43, -2.327, 9.8], [-8.665, 0.062, 10.62], [-9.38, -8.947, 10.825], [-4.444, -4.537, 11.32], [-11.366, -8.67, 12.55], [-6.556, -4.827, 12.902], [-2.57, -4.61, 13.207], [-8.421, -8.835, 14.274], [-9.335, -2.4, 14.707], [-10.49, -6.845, 14.814], [-4.45, -5.45, 15.004], [-5.904, -3.423, 15.012], [-3.422, -2.43, 15.032], [-6.694, -1.024, 15.025], [-8.337, -5.505, 15.089], [-12.869, -7.927, 15.236], [-6.319, -7.145, 15.237], [-6.677, -5.302, 17.037], [-8.937, -0.824, 17.024], [-10.983, -8.362, 16.993], [-4.257, -3.938, 17.03], [-9.47, -4.192, 17.019], [-11.63, -5.864, 17.056], [-4.963, -1.438, 17.072], [-8.99, -6.787, 17.112], [-7.252, -8.708, 17.087], [-7.164, -2.723, 17.088], [-2.267, -2.281, 17.264], [-4.988, -7.204, 17.262], [-7.182, -7.114, 19.113], [-9.391, -2.639, 19.088], [-2.734, -4.149, 19.155], [-9.434, -8.612, 19.121], [-5.018, -5.627, 19.176], [-7.253, -1.167, 19.138], [-3.28, -1.565, 19.273], [-9.954, -6.022, 19.177], [-5.506, -3.071, 19.157], [-12.199, -7.528, 19.161], [-1.11, -0.082, 19.226], [-7.81, -4.552, 19.196], [-5.498, -1.448, 21.193], [-3.242, -5.904, 21.191], [-5.534, -7.389, 21.221], [-7.772, -2.926, 21.216], [-7.799, -8.893, 21.239], [-10.036, -4.427, 21.216], [-6.039, -4.825, 21.272], [-8.26, -0.352, 21.254], [-8.304, -6.331, 21.272], [-1.593, -1.855, 21.272], [-3.886, -3.35, 21.289], [-10.587, -7.817, 21.268], [-8.248, -4.702, 23.25], [-1.566, -0.222, 23.288], [-3.853, -1.735, 23.29], [-10.543, -6.223, 23.276], [-6.132, -3.245, 23.344], [-3.899, -7.714, 23.346], [-8.822, -8.127, 23.33], [-2.12, -3.644, 23.29], [-6.641, -0.676, 23.358], [-4.393, -5.157, 23.358], [-6.666, -6.61, 23.389], [-8.923, -2.156, 23.389]]}}], "notes_on_the_results": {"notes": ["in cells 1, 2 and 3 the two interfaces together are rich in the semiconductor's anions, as the search could choose among a face's endings and add atoms; a real contact with fewer to draw on could have another barrier", "the search could add or remove atoms at the chemical potentials given, as if from a reservoir, and the interface energy includes what that gained; had the two crystals been their only source, with pure elements left over or the alloy's proportions shifted, the same cells would give 1.83 J/m², or less if those elements reacted in turn", "along (001) this ordered alloy is a stack of pure planes, and the search tried only three of each face's four endings, so which parent compound's layer meets the contact, and a surplus of up to a plane, may come from that limit or from only a slight preference"]}, "run_times": ["structure search with the learned potential PET-MAD, 3 runs (143 to 158 atoms): 464 to 876 s each on 16 vCPUs (AMD EPYC, Intel Xeon).", "r²SCAN relaxation in our DFT code, 3 runs (143 to 158 atoms): 141 to 426 s each on 16 vCPUs (AMD EPYC, Intel Xeon).", "r²SCAN single point in our DFT code (143 atoms): 1,531 s on 16 vCPUs (Intel Xeon).", "r²SCAN single point in our DFT code, 2 runs (146 to 158 atoms): 182 to 405 s each on 60 vCPUs (AMD EPYC)."]}